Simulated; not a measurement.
{"formula": "SnTaNbO6", "space_group": "Cm", "property": "infrared spectrum", "method": {"name": "r²SCAN, from the harmonic vibrations at Γ and the Born charges", "program": "dft", "known_error": "In our tests of r²SCAN on 200 measured infrared and Raman lines of 41 crystals, half of the frequencies were within 1.6% and nine in ten within 7%, soft ones worst, but no intensity was compared with a measurement."}, "notes": ["By symmetry, the optical modes are 16A′ + 8A″, seen in both Raman and infrared spectra.", "Only a few kinds of bond are examined in naming a mode's motion, so it may also stretch others.", "The lines are at their harmonic, transverse frequencies, and a negative one is imaginary. Stability away from Γ wasn't calculated. Intensities are areas, averaged over directions and for a mole of the formula as it's written. A relative one has the largest as 100. Brackets give the direction of the field that is absorbed. Only the main shares of the kinetic energy are given.", "The values leave out spin–orbit coupling.", "The remaining notes are on the crystal's structure and ground state.", "The gap in r²SCAN is typically 20 to 30% too narrow, by our tests."], "caution": "Some of these results are doubtful; see the notes after them.", "structure": {"cell": {"a": 9.937, "b": 3.839, "c": 7.643, "beta": 113.42}, "sites": [["Sn", "2a", 0, 0, 0], ["Ta", "2a", 0.1856, 0, 0.6486], ["Nb", "2a", 0.8271, 0, 0.4028], ["O", "2a", 0.0358, 0, 0.7371], ["O", "2a", 0.3076, 0, 0.4664], ["O", "2a", 0.3534, 0, 0.8748], ["O", "2a", 0.7009, 0, 0.1607], ["O", "2a", 0.7088, 0, 0.5972], ["O", "2a", 1.0049, 0, 0.3827]], "relaxed_in": "r²SCAN", "starting_structure": "a calculated one, made by putting other elements into a structure from the Materials Project or the Crystallography Open Database and relaxing it with the learned potential PET-OMat"}, "values": {"infrared_active_lines": 24, "strongest_line_cm-1": null, "as_calculated_for_the_unstable_structure": {"strongest_line_cm-1": 614, "its_intensity_km_per_mol": 3042, "total_intensity_km_per_mol": 12139, "highest_polar_longitudinal_frequency_cm-1": 883, "lines": [{"frequency_cm-1": -68, "symmetry": "A″ (∥ b)", "relative_intensity": 13, "raman_active": true, "kinetic_energy": "Sn 68%, O 20%"}, {"frequency_cm-1": 91, "symmetry": "A′ (⊥ b)", "relative_intensity": 3, "raman_active": true, "kinetic_energy": "Sn 45%, Nb 31%, O 20%"}, {"frequency_cm-1": 107, "symmetry": "A′ (⊥ b)", "relative_intensity": 10, "raman_active": true, "kinetic_energy": "O 47%, Sn 32%"}, {"frequency_cm-1": 119, "symmetry": "A″ (∥ b)", "relative_intensity": 4, "raman_active": true, "kinetic_energy": "Ta 52%, Nb 26%, O 18%"}, {"frequency_cm-1": 148, "symmetry": "A′ (⊥ b)", "relative_intensity": 7, "raman_active": true, "kinetic_energy": "Sn 62%, Ta 21%, O 15%"}, {"frequency_cm-1": 170, "symmetry": "A′ (⊥ b)", "relative_intensity": 3, "raman_active": true, "kinetic_energy": "O 58%, Nb 30%"}, {"frequency_cm-1": 182, "symmetry": "A′ (⊥ b)", "relative_intensity": 6, "raman_active": true, "kinetic_energy": "O 56%, Ta 32%"}, {"frequency_cm-1": 188, "symmetry": "A″ (∥ b)", "relative_intensity": 20, "raman_active": true, "kinetic_energy": "O 67%, Nb 30%"}, {"frequency_cm-1": 201, "symmetry": "A″ (∥ b)", "relative_intensity": 5, "raman_active": true, "kinetic_energy": "O 96%"}, {"frequency_cm-1": 246, "symmetry": "A″ (∥ b)", "relative_intensity": 14, "raman_active": true, "kinetic_energy": "O 93%"}, {"frequency_cm-1": 249, "symmetry": "A′ (⊥ b)", "relative_intensity": 0, "raman_active": true, "kinetic_energy": "O 75%"}, {"frequency_cm-1": 276, "symmetry": "A′ (⊥ b)", "relative_intensity": 3, "raman_active": true, "kinetic_energy": "O 79%"}, {"frequency_cm-1": 279, "symmetry": "A″ (∥ b)", "relative_intensity": 0, "raman_active": true, "kinetic_energy": "O 95%"}, {"frequency_cm-1": 294, "symmetry": "A′ (⊥ b)", "relative_intensity": 17, "raman_active": true, "kinetic_energy": "O 85%"}, {"frequency_cm-1": 367, "symmetry": "A′ (⊥ b)", "relative_intensity": 6, "raman_active": true, "kinetic_energy": "O 87%"}, {"frequency_cm-1": 422, "symmetry": "A′ (⊥ b)", "relative_intensity": 17, "raman_active": true, "kinetic_energy": "O 92%"}, {"frequency_cm-1": 493, "symmetry": "A′ (⊥ b)", "relative_intensity": 10, "raman_active": true, "kinetic_energy": "O 95%", "motion": "stretches Ta–O"}, {"frequency_cm-1": 503, "symmetry": "A′ (⊥ b)", "relative_intensity": 23, "raman_active": true, "kinetic_energy": "O 86%", "motion": "stretches Ta–O"}, {"frequency_cm-1": 512, "symmetry": "A″ (∥ b)", "relative_intensity": 87, "raman_active": true, "kinetic_energy": "O 93%", "motion": "stretches Nb–O"}, {"frequency_cm-1": 614, "symmetry": "A′ (⊥ b)", "relative_intensity": 100, "raman_active": true, "kinetic_energy": "O 92%", "motion": "stretches Ta–O"}, {"frequency_cm-1": 676, "symmetry": "A″ (∥ b)", "relative_intensity": 1, "raman_active": true, "kinetic_energy": "O 99%", "motion": "stretches Ta–O"}, {"frequency_cm-1": 721, "symmetry": "A′ (⊥ b)", "relative_intensity": 19, "raman_active": true, "kinetic_energy": "O 87%", "motion": "stretches Nb–O and Ta–O"}, {"frequency_cm-1": 798, "symmetry": "A′ (⊥ b)", "relative_intensity": 22, "raman_active": true, "kinetic_energy": "O 97%", "motion": "stretches Ta–O"}, {"frequency_cm-1": 850, "symmetry": "A′ (⊥ b)", "relative_intensity": 7, "raman_active": true, "kinetic_energy": "O 89%", "motion": "stretches Nb–O"}]}}, "ground_state": {"method": "r²SCAN", "program": "dft", "energy_above_hull_meV_per_atom": 86, "magnetic_order": "none"}, "notes_on_the_results": {"notes": ["The second strongest line, at 512 cm⁻¹, is 87% as strong as the strongest, so a small error could make them change places. No line or strength counts as a value, since the structure is unstable.", "The Born charges, as means over directions and each element's atoms, are 3.55 for Sn, 6.57 for Ta, 5.44 for Nb and −2.59 for O. A line's dipole needn't follow from the mean Born charges, since their principal values run from 5.24 to 8.03 for Ta, from 4.30 to 6.14 for Nb and from −4.95 to −0.68 for O.", "An imaginary frequency means that in r²SCAN the crystal would distort along that vibration. Moving the atoms along the vibration at 68i cm⁻¹ would lower the space group to P1."]}, "run_times": {"this_property": ["r²SCAN DFPT Γ-point phonons, permittivity and Born charges with their ground state (9 atoms, 120 k-points, further k-points of its own for the field's response): 31 s on 16 vCPUs (Intel Xeon)."]}}